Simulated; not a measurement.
{"material": "amorphous Hf₇₈Ta₂₂ oxide", "nominal_atomic_percent": {"Hf": 25.08, "O": 67.85, "Ta": 7.07}, "how_its_cells_were_made": "The learned potential PET-MAD-S 1.6 cooled 6 melts of about 100 atoms (starting temperature 4300 to 4500 K) at 95 to 99 K/ps, with its pressure corrected to DFT's, to 45% of their starting temperature, and then to 300 K in a few ps. VASP, in r²SCAN+rVV10 without spin, then relaxed each glass's atoms and volume at 0 K. Springs kept the hot anions from pairing. So fast a quench leaves more disorder than a real glass has, and the composition may really crystallise or unmix.", "cell": "Number 4 of 6. One cell's values scatter about the glass's.", "atoms_in_the_cell": {"Hf": 25, "O": 65, "Ta": 6}, "structure": {"method": "A learned potential's quench, last relaxed in r²SCAN+rVV10 by our DFT code.", "cubic_cell_side_angstrom": 10.671, "positions_angstrom": {"Hf": [[6.01, 5.51, 6.15], [4.76, 3.41, 2.07], [6.12, 0.13, 2.87], [4.92, 7.24, 2.81], [2.86, 9.96, 3.76], [4.37, 8.09, 9.98], [3.05, 5.71, 7.83], [8.72, 5.67, 8.42], [10.53, 4.78, 2.37], [7.11, 8.56, 7.9], [3.75, 0.49, 0.21], [3.15, 4.73, 4.44], [1.9, 2.22, 2.26], [3.86, 8.31, 6.39], [7.9, 6.16, 3.59], [0.63, 6.35, 5.76], [7.92, 7.47, 0.46], [9.77, 10.33, 1.21], [9.92, 2.71, 0.11], [2.43, 5.28, 0.44], [0.57, 3.54, 7.97], [9.61, 0.24, 7.77], [6.92, 0.46, 10.25], [0.46, 7.64, 2.94], [1.43, 8.66, 9.35]], "O": [[1.29, 1.85, 6.73], [3.43, 2.69, 3.86], [3.97, 1.37, 6.67], [1.95, 7.3, 7.01], [3.9, 8.23, 4.32], [8.56, 1.81, 7.36], [8.68, 9.25, 6.7], [1.99, 8.67, 2.56], [4.79, 5.11, 3.21], [9.04, 3.9, 1.58], [6.73, 6.71, 1.96], [3.38, 2.46, 0.84], [6.4, 7.87, 9.82], [7.5, 4.59, 4.94], [8.97, 7.38, 9.37], [5.2, 10.07, 9.88], [1.96, 4.64, 6.33], [6.51, 2.22, 9.4], [8.35, 7.81, 4.46], [8.58, 1.23, 0.49], [4.49, 7.18, 8.17], [1.78, 6.19, 4.05], [0.01, 9.15, 10.66], [2.79, 9.33, 10.65], [1.01, 6.23, 1.4], [7.37, 4.2, 7.48], [2.41, 6.86, 9.6], [0.74, 3.36, 3.65], [4.71, 0.19, 4.28], [6.63, 1.84, 5.77], [3.18, 9.33, 8.2], [5.24, 9.14, 2.18], [7.42, 5.27, 9.99], [10.12, 3.48, 6.21], [4.04, 6.17, 5.93], [5.67, 9.1, 6.76], [6.15, 6.74, 4.53], [2.79, 4.35, 2.26], [0.17, 8.17, 4.95], [9.93, 5.7, 4.13], [8.05, 10.18, 8.89], [10.06, 9.46, 2.95], [0.91, 3.68, 0.87], [4.0, 6.76, 0.93], [9.81, 4.15, 9.33], [0.34, 1.27, 1.3], [5.14, 4.24, 0.26], [7.87, 9.46, 0.93], [9.06, 2.19, 4.42], [3.02, 0.44, 2.09], [10.59, 1.81, 9.02], [1.39, 0.9, 3.95], [10.17, 0.26, 5.7], [10.45, 5.66, 7.42], [0.77, 10.07, 8.04], [5.89, 2.24, 3.3], [2.09, 4.38, 9.12], [2.86, 1.13, 9.18], [2.62, 9.92, 5.82], [4.82, 3.87, 5.56], [7.37, 6.71, 7.18], [5.65, 1.06, 1.09], [7.79, 10.42, 3.89], [9.3, 6.79, 1.95], [4.86, 4.66, 8.11]], "Ta": [[6.13, 4.05, 9.35], [8.15, 2.97, 5.94], [0.21, 1.98, 5.02], [2.53, 0.4, 7.48], [4.89, 2.0, 5.14], [9.14, 9.43, 4.79]]}}, "density": {"method": "The volume that VASP's r²SCAN+rVV10 gave after the learned potential's quench.", "known_error": "It was 4% from the measured density (root mean square) in 45 oxide glasses and dense films.", "g_per_cm3": 9.0}, "thermal_conductivity": {"method": "Calculated by the harmonic theory of Allen and Feldman, in r²SCAN+rVV10 without spin, by our plane-wave PAW DFT code. That relaxed the cell's atoms again at its volume, to 0.003 eV/Å, and found its force constants by perturbation theory, at 500 eV and Γ. They were interpolated to 4×4×4 wavevectors, with the long-ranged forces of the Born charges. A mode's diffusivity sums its couplings to the others by the heat flux, and we gave that sum's delta function a Gaussian's standard deviation of 1.2 meV, which is four spacings of the lower half of the modes. The modes have Bose–Einstein statistics, and the structure is frozen at every temperature. Anharmonicity, the long free paths of sound waves, any electrons' heat and a film's interfaces are left out.", "known_error": "It usually reads low, and it failed its check on films. For about 55 bulk oxide glasses at room temperature, it gave a median 0.8 of the measured value, and 0.65 to 1.1 for eight in ten. About a quarter of those were measured as diffusivities, which we multiplied by our own heat capacities. For 19 oxide and nitride films the median was 0.8 too, but that range was 0.5 to 1.6, and it predicted the changes between one laboratory's films no better than assuming none. In–Zn and In–Ga–Zn oxides read 0.45 to 0.75, and no oxide of Hf or Zr could be checked. Other temperatures are nearly unchecked, and the cold values can be much lower still, as Si₃N₄'s was at 100 K.", "cautions": ["Some of these results are doubtful; see the notes after them."], "at_300_k_w_per_m_k": 0.804, "along_x_y_and_z_at_300_k_w_per_m_k": [0.768, 0.824, 0.819], "by_temperature_w_per_m_k": {"100 K": 0.402, "150 K": 0.547, "200 K": 0.659, "250 K": 0.743, "300 K": 0.804, "400 K": 0.881, "500 K": 0.925, "600 K": 0.951}, "notes_on_the_results": {"cautions": ["In this cell, some interpolated modes away from Γ are imaginary, and are left out."]}}, "dielectric_response": {"method": "Perturbation theory in r²SCAN+rVV10 by our DFT code, on a shifted 2×2×2 mesh, with the ions' part from the harmonic modes at Γ. One soft mode can dominate that part in a cell.", "known_error": "These weren't themselves checked against measurements. In 356 oxide cells both constants were a median 2% above those of a method in VASP, whose static constant erred by about 25% against measured oxides. That one was 1.6 to 1.8 times too high for five of nine films with much La or Zr, and only 0.4 to 0.6 of the four highest measured constants, those of Nb₂O₅, SrTa₂O₆, LaLuO₃ and a bismuth borate.", "electronic_dielectric_constant": 4.39, "static_dielectric_constant": 19.5, "mean_born_charges_e": {"Hf": 5.02, "O": -2.51, "Ta": 6.3}}, "run_times": ["r²SCAN+rVV10 relaxation, perturbation theory with a field and Allen–Feldman sums in our DFT code (96 atoms): 733 s on 16 vCPUs (AMD EPYC)."]}